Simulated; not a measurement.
{"film": "amorphous In–Ta oxide (In:Ta = 5:1)", "defect": "one added H", "series": "Added H atoms in amorphous In–Ta oxide (In:Ta = 5:1), from site to site", "method": "Plane-wave PAW DFT in our DFT code, at the one k-point (¼, ¼, ¼) and at the film's own fixed lattice. r²SCAN found the structures, with the middle of a smooth cutoff at 330 eV in the searches and then at 540 eV. HSE06, DD-PBE0 and HISS are single points at those structures, at 510 eV. DD-PBE0 has 1/ε∞ = 0.243 of exact exchange, by the film's calculated ε∞, and HISS is a double range-separated hybrid. An even number of electrons was relaxed without spin, and then tested for a lower magnetic state in r²SCAN, but in the hybrids' single points only at saddles with a narrow gap, and where Ta has about a fifth or more of r²SCAN's highest filled level. \"HSE06, relaxed\" is no single point, but has each structure converged again in HSE06. At each charge DFT relaxed starting structures about the site, and for a full shell that stayed there a learned potential proposed more. The lowest form at the site was taken, which needn't be the lowest in the cell. Where hops were searched, it then settled, step by step, into any lower minimum that it reaches with its electrons kept, either over less than 0.2 eV or, if that minimum is no hop away, by a way no higher than its lowest hop. Values are for the settled form unless they say otherwise. No search was made for single electrons on one or two Ta ions, which r²SCAN may not hold. H was searched throughout one sphere, of radius 3.5 Å about an O, so its forms lie at different places. At +1 it's a hydroxyl. At −1 it was searched as H⁻ on metal, and separately as a hydroxyl beside two electrons that metals trap within 4.2 Å of the H, and a level takes the lower of those in each method unless it says otherwise. That second search mostly began by drawing two metals together as the O between them made way, or by making room for a lone pair on any Sn, Sb or Ge. It had no learned potential, hops or settling, so how fast its form arises is unknown, and charge 0 wasn't started from it. A formation energy has the Fermi level at the conduction edge, counts O from ½O₂ and H from ½H₂ at rest, and has Kumagai and Oba's correction for a charge's images. A level (q/q′) is the Fermi level at which those charges tie. Levels are counted from the same method's conduction edge in the perfect cell, with its atoms at rest, so a negative one is in the gap and a positive one in the band. That edge is at Γ, from a 2×2×2 mesh. Electrons that spread over more than a quarter of the atoms are the band's, and give no value. Atoms' shares and charges, lengths and harmonic wavenumbers are r²SCAN's. A free energy adds the ideal gas and three modes for each atom that comes or goes, and no other change in the film's vibrations or edges. To see whether the glass itself had relaxed, each full shell's form was undone, with any missing O put back in the best of up to 25 holes. A form one hop away wasn't, and may include such a gain. It's the end of one of the lowest few hops, and others may end lower. A metal counts as bonded to O and to H within 2.65 and 2.45 Å for In and 2.6 and 2.3 Å for Ta. A bond to O is broken or made if it passes that by 0.15 Å on both sides. Coordinates are in Å from the O, the vacant site, the H or the middle of two H.", "film's_making": "The film is modelled by 6 cubic and periodic cells of 160 atoms, with no surface and no hydrogen of their own. They're fully oxidised (In at +3, Ta at +5), so no cation dopes them, and they have no carriers. A learned potential cooled each from a melt, at 30 K/ps from 1,900 to 700 K, at no pressure. Its cations began mixed at random, and cells so small can't show whether they would separate. r²SCAN relaxed the cells to zero pressure, though a cube keeps a shear stress, mostly of 1 to 2 GPa, and aged them: it put a vacancy (neutral, and +2) or a proton at each O, or a hydride beside each metal atom, relaxed, undid that and relaxed again, and kept forms that were over 0.04 eV lower with no O–O or metal–metal bond. A wider search can still find lower ones. A sputtered or ALD film isn't made so, and its structure may differ.", "known_errors": "A random sample of defects was repeated, across some tens of amorphous oxides of In or Sn with various other cations. At the same structures, 34 r²SCAN levels differed in VASP by 0.03 eV, and 70 formation energies by 0.05 (root mean squares; 2 and 4% of the gap). From each method's conduction edge, 136 levels lay on average 0.53 eV higher in r²SCAN than in the RPA with G₀W₀'s edge, and 0.38 higher in HSE06 (20 and 14% of G₀W₀'s gap). DD-PBE0's and HISS's differed from the RPA's by 2 and 4% of it (root mean squares), though their gaps are 19 and 23% wider. None of those was a one-electron level, or that of a hydroxyl's own search. At 16 sites in ten oxides with other cations than In, Ga and Zn, about 50% more starts were added to r²SCAN's search for a hydroxyl at −1. Fourteen kept their energy within 0.05 eV. One came out 0.09 eV higher, and one 0.74 lower, which lowers its level by about a third of r²SCAN's gap. The following tests are of the same methods in amorphous In–Ga–Zn oxides. At 34 sites r²SCAN's search was repeated with twice the effort and another seed. Of their 60 forms, 49 kept their energy within 0.05 eV. Seven came out lower, by up to 0.4 eV (about 30% of r²SCAN's gap), and four higher, by up to 0.75. Forms in five compositions were relaxed again in cells eight times as large, in r²SCAN at the lower cutoff and with no new search. Some bare vacancies then gave their electrons to the band, and fell by 0.4 to 1.5 eV (30% of r²SCAN's gap or more), so the small cell can hold forms that a film wouldn't. They were all three neutral ones whose filled level lay within 0.3 eV of the conduction edge, three of 13 from there to 0.7, and seven of nine at +1 within 0.6, but none of 13 deeper forms. With electrons kept at the defect, 39 levels moved by 0.05 eV (root mean square; 4% of that gap), and 81 formation energies by 0.06, but 20 others, in which more than five atoms move over 0.5 Å, by 0.18 (15%). Those tests were made before the hydroxyl was searched at −1. With about twice the starts its energy stayed within 0.05 eV at 17 of 24 sites, fell at six, by up to 0.3 eV (about 25% of r²SCAN's gap), and rose at one, by 0.4. A site then also starts from the whole cell's other minima, which lowered about one in eight, by a median of 0.3 eV and up to 1.2. Others may be missed by as much. In cells eight times as large, 20 forms with two electrons trapped beside one H were relaxed again too. Five of the nine whose filled level lay over r²SCAN's conduction edge or within 0.3 eV of it gave them to the band, but none of 11 deeper ones. With their electrons kept, their levels moved by 0.05 eV (root mean square; 3% of r²SCAN's gap). With the hydroxyl, 13 r²SCAN levels differed in VASP by 0.02 eV (2% of the gap), and 11 lay on average 0.57 eV over the RPA's, HSE06's 0.36 over, DD-PBE0's 0.04 under and HISS's 0.06 over (19, 12, 1 and 2% of G₀W₀'s gap). The correction for images puts its whole charge at the H, which by a model of two point charges lowers its level by about 0.02 eV.", "lab_check": "Nothing that this method gives for defects in this film has been checked against measurements. Against six measured amorphous oxides with Sn or Mg, HSE06's gaps were on average 31% too narrow, and HISS's and DD-PBE0's 12 and 15% off (root mean squares). What follows is of the same method in oxides of In, Ga and Zn alone. We found no measured thermodynamic level or formation energy of this defect in an amorphous film, so those and their trends with composition are unchecked. r²SCAN and HSE06 make H a shallow donor in crystalline ZnO, In₂O₃ and β-Ga₂O₃, as H or muonium is observed to be, while DD-PBE0 and HISS put its (+1/−1) level 0.3 eV under β-Ga₂O₃'s conduction edge. In dense amorphous InGaZnO₄ each method makes the lowest H⁺ stabler than the lowest H⁻ up to the conduction edge, in all eight cells, and in HSE06 no neutral atom was stable at any of 58 sites, as measured carriers and muons imply. A hydroxyl beside two trapped electrons, which was searched after that check, is stabler than the cell's lowest H⁺ at the edge in one of them in DD-PBE0 and HISS, and in none in r²SCAN or HSE06. With no bar set, H⁻'s filled level there (at the 50 or so sites where it stood out from the valence band) was on average 27% shallower in HSE06 than a measured state that grows with H but may be OH's, and 3 to 6% deeper in HISS and DD-PBE0. Five of hydrogen's harmonic wavenumbers in crystalline ZnO and In₂O₃ were 5.3% from measured ones in r²SCAN (root mean square, with the stretches' anharmonicity taken out), which just misses our bar of 5%. HSE06's gap of amorphous InGaZnO₄ is 21% under measured ones, and DD-PBE0's and HISS's are 8 to 9% over.", "cell": {"atoms": "In50 Ta10 O100", "side_Å": 12.75, "film's_density_g/cm³": 7.25}, "site": "cell 3, site 99, an O that was chosen at random, apart from its cell's others", "cell's_gap_eV": {"r²SCAN": 1.5, "HSE06": 2.47, "DD-PBE0": 3.11, "HISS": 3.39, "HSE06, relaxed": 2.59}, "calculated_static_permittivity_in_the_correction": 18.8, "charges": [{"charge": "+1", "starting_structures": "56, of which 8 went to another place or bonding", "hydrogen_is": "a hydroxyl", "hydrogen": [{"nearest_O_Å": 0.978, "next_O_Å": 1.93, "between_those_O_Å": 2.62, "nearest_O's_metals": "In at 2.25 Å (6 O), In at 2.25 Å (6 O), In at 2.43 Å (7 O)", "Bader_charge_e": 0.59}], "from_the_chosen_site_Å": 3.96, "film's_change": {"furthest_move": "In by 0.31 Å"}, "atoms_within_3.5_Å_xyz": "H 0.00 0.00 0.00; O -0.36 0.84 -0.34; O -0.11 -0.62 1.82; O -0.92 -1.75 -1.31; In -2.36 -0.08 -0.82; In -0.15 1.52 1.99; In 1.44 -1.87 -1.59; In 0.23 1.54 -2.39; O 1.09 -2.80 0.22; O 0.77 -0.43 -2.99; O -3.15 -0.61 1.00; O -0.25 3.31 0.61; O -1.66 0.74 -2.86; In 1.13 -2.19 2.40; O 2.13 0.97 2.60", "H's_wavenumbers_cm⁻¹": [3495, 904, 789], "formation_energy_eV": {"r²SCAN": -1.03, "HSE06": -0.89, "DD-PBE0": -0.59, "HISS": -0.54, "HSE06, relaxed": -0.79}, "of_which_the_images'_correction_in_r²SCAN_eV": 0.08, "to_add_for_a_free_energy_eV": {"for its H, against 0.05 bar of H₂": {"100 °C": 0.44, "250 °C": 0.56}}}, {"charge": "0", "searched_without": "any start from the hydroxyl beside trapped electrons, which with one electron may be a form too, and the lowest", "starting_structures": "2, of which 1 trapped their charge elsewhere in the film and 1 gave electrons to the conduction band", "no_form": "r²SCAN found none here, and the hybrids weren't tried."}, {"charge": "−1", "searched_as": "H⁻ on metal", "starting_structures": "45, of which 12 gave electrons to the conduction band and 5 went to another place or bonding", "hydrogen_is": "H on metal", "hydrogen": [{"nearest_O_Å": 2.255, "its_metals": "In at 1.71 Å (5 O)", "Bader_charge_e": -0.34}], "from_the_chosen_site_Å": 3.38, "film's_change": {"furthest_move": "O by 1.37 Å", "move_over_0.5_Å": "2 O and 3 In", "bonds_broken": "5 In–O and 1 Ta–O", "bonds_made": "4 In–O and 1 Ta–O"}, "atoms_within_3.5_Å_xyz": "H 0.00 0.00 0.00; In 0.51 1.12 -1.20; O -0.75 0.73 2.00; O -2.33 -1.05 0.32; In 1.38 -2.25 -0.48; O 1.78 -0.74 -1.89; In 0.86 -0.30 2.72; O 1.18 -2.00 1.70; O -0.62 -2.84 -0.72; O -0.83 -0.12 -2.89; In -1.98 -1.55 -1.74; Ta -2.66 0.47 1.46; O 2.58 0.60 1.82; O 2.56 1.85 -0.90; O -0.77 2.90 -1.43; O 0.50 2.97 1.45", "H's_wavenumbers_cm⁻¹": [1830, 634, 495], "highest_filled_Kohn–Sham_level_with_over_8%_on_H,_where_near_or_over_the_valence_edge_eV": {"r²SCAN": -1.54, "HSE06": -2.37, "DD-PBE0": -3.01, "HISS": -3.19, "HSE06, relaxed": -2.44}, "formation_energy_eV": {"r²SCAN": 1.06, "HSE06": 0.83, "DD-PBE0": 0.53, "HISS": 0.34, "HSE06, relaxed": 0.79}, "of_which_the_images'_correction_in_r²SCAN_eV": 0.01, "to_add_for_a_free_energy_eV": {"for its H, against 0.05 bar of H₂": {"100 °C": 0.29}}}, {"charge": "−1", "searched_as": "a hydroxyl beside two trapped electrons", "starting_structures": "89, of which 10 went to another place or bonding, 44 gave electrons to the conduction band and 5 trapped their charge elsewhere in the film", "hydrogen_is": "a hydroxyl", "hydrogen": [{"nearest_O_Å": 1.015, "next_O_Å": 1.53, "between_those_O_Å": 2.52, "nearest_O's_metals": "In at 2.12 Å (6 O), In at 2.14 Å (6 O)", "Bader_charge_e": 0.62}], "trapped_electrons": {"of_the_highest_filled_level": "In with 3 O has 25% (and gains 0.81 e), In with 5 O has 13% (and gains 0.35 e)", "closest_of_those_metals": "In–In at 2.77 Å, against 4.76 in the perfect film"}, "from_the_chosen_site_Å": 3.49, "film's_change": {"furthest_move": "In by 2.04 Å", "move_over_0.5_Å": "2 In and 3 O", "bonds_broken": "9 In–O", "bonds_made": "7 In–O"}, "atoms_within_3.5_Å_xyz": "H 0.00 0.00 0.00; O 0.39 0.85 0.39; O -0.22 -1.32 -0.75; In 1.82 1.47 -1.04; In -2.53 0.72 0.01; In 1.43 -2.39 0.24; O -2.26 -0.59 1.60; In -0.32 2.86 0.50; In 0.49 -0.96 -2.79; O -1.70 2.33 -1.12; O 0.57 1.23 -2.84; O 2.54 -0.33 -2.07; O -1.98 2.07 1.66; In -1.99 -2.56 -1.10; O 3.29 1.01 0.49; O 2.38 -1.49 2.05", "H's_wavenumbers_cm⁻¹": [2686, 1147, 1004], "trapped_electrons'_Kohn–Sham_level_eV": {"r²SCAN": -0.66, "HSE06": -1.19, "DD-PBE0": -1.82, "HISS": -1.66, "HSE06, relaxed": -1.31}, "formation_energy_eV": {"r²SCAN": -0.23, "HSE06": -0.42, "DD-PBE0": -0.71, "HISS": -0.63, "HSE06, relaxed": -0.43}, "of_which_the_images'_correction_in_r²SCAN_eV": 0.01, "to_add_for_a_free_energy_eV": {"for its H, against 0.05 bar of H₂": {"100 °C": 0.42}}, "relaxed_at_+1,_in_r²SCAN_at_the_lower_cutoff": {"over_the_form_given_at_+1_eV": 0.22, "film's_furthest_atom_from_its_first_place_Å": 2.81}}], "level_(+1/−1)_from_the_conduction_edge_eV": {"r²SCAN": 0.4, "HSE06": 0.23, "DD-PBE0": -0.06, "HISS": -0.05, "HSE06, relaxed": 0.18}, "that_level_with_each_form_at_−1_eV": {"searched as H⁻ on metal": {"r²SCAN": 1.05, "HSE06": 0.86, "DD-PBE0": 0.56, "HISS": 0.44, "HSE06, relaxed": 0.79}, "searched as a hydroxyl beside two trapped electrons": {"r²SCAN": 0.4, "HSE06": 0.23, "DD-PBE0": -0.06, "HISS": -0.05, "HSE06, relaxed": 0.18}}, "stable_charge_at_the_conduction_edge,_before_any_hop": {"r²SCAN": "+1", "HSE06": "+1", "DD-PBE0": "−1", "HISS": "−1", "HSE06, relaxed": "+1"}, "those_methods_agree_on_it": false, "notes": ["At charge +1, it settled outside the places or the bonding that were searched, and the values are for where it went.", "In the second form at −1, the film doesn't go back once the defect is undone, but in r²SCAN stays 0.69 eV over where it began."], "note_on_the_runs": "A run of rough relaxations has up to four, with the time of all and the steps of the longest.", "run_times": ["rough r²SCAN relaxations of a search, in our DFT code, 59 runs (160 to 161 atoms): 81 to 3,278 s each on 4 vCPUs (AMD EPYC, AMD EPYC 9755, Intel Xeon).", "relaxations with a learned potential, and not DFT, 2 runs (161 atoms): 7 to 17 s each on one shared H100.", "r²SCAN relaxation and single point, in our DFT code, 6 runs (160 to 161 atoms): 244 to 877 s each on 8 vCPUs (AMD EPYC, AMD EPYC 9755, Intel Xeon).", "single points in HSE06, DD-PBE0, HISS, with the search for lower states, in our DFT code, 4 runs (160 to 161 atoms): 44 to 57 s each on one H100.", "HSE06 relaxation and single point, in our DFT code, 4 runs (160 to 161 atoms): 26 to 30 s each on one H100.", "r²SCAN force constants by finite differences, in our DFT code, 3 runs (161 atoms): 307 to 594 s each on 8 vCPUs (AMD EPYC, AMD EPYC 9755, Intel Xeon 6975P-C).", "the molecule H₂ in each method, in our DFT code (2 atoms): 69 s on one H200.", "single points in r²SCAN, HSE06, DD-PBE0, HISS, with the search for lower states, in our DFT code (160 atoms): 132 s on one H100.", "single points in HSE06, with the search for lower states, in our DFT code (160 atoms): 40 s on one H100."]}